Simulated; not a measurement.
{"formula": "Hf2CuGa", "space_group": "Amm2", "property": "electric field gradients and quadrupole couplings", "method": {"name": "r²SCAN", "program": "dft", "known_error": "In our tests on 74 crystals, 83 quadrupole couplings of various elements lay typically 10% from the measured ones, and within 25% four times in five, though small ones can be far off."}, "notes": ["The gradients are for atoms at rest. Vzz is the tensor's principal value of largest size. A coupling is the size of eQVzz/h, for the isotope's tabulated quadrupole moment Q (Stone, IAEA, INDC(NDS)-0833, 2021). A site's number counts its element's sites in the structure's order.", "Spin–orbit coupling is left out, which can move the gradients at and beside Hf. In our tests it moved some heavy elements' by next to nothing, and Bi's in Bi₂Se₃ by over half."], "caution": "Some of these results are doubtful; see the notes after them.", "values": {"sites": {"Hf1": {"Vzz_1e21_V_per_m2": -13.0, "asymmetry": 0.65, "isotope": "177Hf", "quadrupole_coupling_size_MHz": 1056, "highest_NQR_line_MHz": 216}, "Hf2": {"Vzz_1e21_V_per_m2": -11.7, "asymmetry": 0.02, "isotope": "177Hf", "quadrupole_coupling_size_MHz": 957, "highest_NQR_line_MHz": 205}, "Cu": {"Vzz_1e21_V_per_m2": 4.83, "asymmetry": 0.25, "Vzz_axis": "along b", "isotope": "63Cu", "quadrupole_coupling_size_MHz": 25.7, "highest_NQR_line_MHz": 13.0}, "Ga": {"Vzz_1e21_V_per_m2": 7.68, "asymmetry": 0.05, "isotope": "69Ga", "quadrupole_coupling_size_MHz": 31.7, "highest_NQR_line_MHz": 15.9}}}, "structure": {"cell": {"a": 4.012, "b": 3.376, "c": 10.44}, "sites": [["Hf", "2a", 0, 0, 0], ["Hf", "2b", 0.5, 0, 0.3142], ["Cu", "2a", 0, 0, 0.7294], ["Ga", "2b", 0.5, 0, 0.5879]], "relaxed_in": "r²SCAN", "starting_structure": "a calculated one from the Alexandria database"}, "ground_state": {"method": "r²SCAN", "program": "dft", "energy_above_hull_meV_per_atom": 50, "magnetic_order": "none"}, "notes_on_the_results": {"notes": ["By Löwdin's projections, Cu's d orbitals hold 9.61 electrons, and dxy + dx²−y² − (dxz + dyz)/2 − dz² is −0.03, with z along the axis of Vzz. These counts move charge from anions to cations, so they compare only between sites with like neighbours, and to about 0.03 electron. A positive imbalance makes Vzz more positive, but uneven p orbitals, which aren't counted, often outweigh it.", "At Hf1, Hf2 and Ga, a coarser mesh of k-points may change the gradient by up to a quarter, or by 0.04 × 10²¹ V/m² where it is small."]}, "run_times": {"this_property": ["r²SCAN single point with electric field gradients, 2 runs (4 atoms): 31 s (5,616 k-points) and 79 s (13,794 k-points) on 16 vCPUs (AMD EPYC).", "r²SCAN single point (4 atoms, 2,940 k-points): 68 s on 4 vCPUs (AMD EPYC).", "Together these used 34 vCPU-minutes."]}}